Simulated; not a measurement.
{"conductor": "Cu2Al3 (D513)", "space_group": "P-3m1 (164)", "shape": "a free-standing wire along [0001]", "atoms_in_the_bare_cut's_repeat": "Al6Cu4", "nominal_diameter_nm_at_r²SCAN's_lattice": 0.61, "series": ["The wires of Cu2Al3 (D513) along [0001]"], "about": "The ballistic conductance counts the channels that are open along the current, with the atoms at rest. It's the most that this perfect periodic structure could pass, with ideal contacts, and isn't a resistivity: a real line conducts far less once it's longer than a mean free path, and roughness can scatter its surface's states most.", "method": "Plane-wave PAW DFT in VASP, in r²SCAN, PBEsol and RPBE, at 450 eV, with the datasets Al and Cu, about 11 Å of vacuum and no dipole correction. The structure is r²SCAN's, and in PBEsol and RPBE it's scaled evenly to that method's own bulk volume, without being relaxed again. The self-consistent run, which gives the work function, has a Gaussian smearing of 0.06 eV, and k-points that span 60 Å or more. In its fixed potential we took the bands and their slopes at 52 k-points in r²SCAN, on a mesh that is 4 times as fine near the Fermi level. Our own script then continued each level linearly across its cell of that mesh, found the chemical potential at 300 K, and averaged the number of open channels over the electrons' energies. The bulk's values are calculated likewise, along the same direction. The nominal diameter and cross-section are those of a cylinder that holds the conductor's atoms at the bulk's mean volume for an atom. The excess energy is at 0 K, over as much of the bulk crystal as its atoms make. 1 fΩ m² is 10⁻¹⁵ Ω m², and one quantum is 77.5 µS.", "structure_found_by": "Of the round cuts of about this diameter through the crystal, we took the one that breaks the fewest bonds for its girth and keeps near the formula, by a count of bonds and not by DFT. It keeps r²SCAN's bulk lattice along its axis, in the shortest repeat. PBEsol relaxed all its atoms, both as cut and from a shaken start with no symmetry. The shaken one ended 0.009 eV lower, and r²SCAN then relaxed that. Longer repeats and other packings weren't searched, so it needn't be the lowest form, and a real wire might reconstruct or break up. r²SCAN's relaxation has 0.1 eV of smearing, and k-points that span 80 Å or more. With those it also tried a start with parallel moments and one with mixed signs. No moment of 0.1 μB stayed that lowers the cell by 3 meV, so the final runs start with no spin. r²SCAN was also searched again with its final run's settings, from parallel and mixed moments, and the lowest settled state is taken if it's over 3 meV lower, in that method alone and with no further relaxation.", "tests": "Our sums gave free electrons' exact conductance within 1% in one, two and three dimensions, but they can miscount at a node or a small gap, usually upwards, unless the mesh there is very fine. Several metals' bulk conductances are within about 1% of those that a second code, our DFT code, gave by another method, and CoSi's and CuAl2's within 3%. A finer mesh moved most tested bulks' by at most about 1%. In six wires, of Cu, Ru, Mo, NiAl, CoSi and NbAs, a cutoff of 600 eV, 5 Å more vacuum or denser k-points in the self-consistent run moved r²SCAN's conductance by at most 1.3%, its excess energy by 0.2% and its work function by 0.09 eV (2%). Two other settings matter more. ", "lab_check": "The conductance hasn't been checked against measurements. The work functions missed our check, on 24 clean faces of ten elements, in films of 1.5 nm or more, against Derry, Kern and Worth's recommended values (as arXiv:1902.07811 quotes them). On average r²SCAN's were 0.28 eV (5.9%) off, PBEsol's 0.20 eV (4.2%) and RPBE's 0.41 eV (8.7%), mostly too low, where our mark was 5%. Their changes between faces were 38 to 43% off, against a mark of 35%, though about 89% had the right sign.", "doubts": ["Some of these results are doubtful; see the notes after them."], "results": {"r²SCAN": {"ballistic_conductance_along": {"[0001]": {"in_quanta_of_2e2_over_h": 0.0225, "per_area_of_the_cross_section_per_fOhm_m2": 0.006, "the_bulk's_per_fOhm_m2": 0.532, "over_the_bulk's": 0.0113, "quanta_with_the_chemical_potential_shifted_by_eV": {"-0.2": 3.32, "-0.1": 0.581, "+0.1": 0.311, "+0.2": 2.48}, "conductivity_over_the_bulk's_if_all_states_had_one_lifetime": 0.0034}}, "gap_eV": 0.27, "density_of_states_at_the_chemical_potential_per_eV_and_atom_of_the_conductor": 0.0099, "the_bulk's_density_of_states": 0.19, "work_function_eV": 4.28, "excess_energy_eV_per_atom": 0.917, "excess_energy_per_nominal_surface_J_m2": 1.54}, "PBEsol": {"lengths_scaled_by": 1.0001, "ballistic_conductance_along": {"[0001]": {"in_quanta_of_2e2_over_h": 0.0508, "per_area_of_the_cross_section_per_fOhm_m2": 0.0135, "the_bulk's_per_fOhm_m2": 0.572, "over_the_bulk's": 0.0236, "quanta_with_the_chemical_potential_shifted_by_eV": {"-0.2": 3.71, "-0.1": 1.17, "+0.1": 0.484, "+0.2": 2.61}, "conductivity_over_the_bulk's_if_all_states_had_one_lifetime": 0.0078}}, "gap_eV": 0.23, "density_of_states_at_the_chemical_potential_per_eV_and_atom_of_the_conductor": 0.0236, "the_bulk's_density_of_states": 0.234, "work_function_eV": 4.26, "excess_energy_eV_per_atom": 0.928, "excess_energy_per_nominal_surface_J_m2": 1.56}, "RPBE": {"lengths_scaled_by": 1.0197, "ballistic_conductance_along": {"[0001]": {"in_quanta_of_2e2_over_h": 0.0741, "per_area_of_the_cross_section_per_fOhm_m2": 0.019, "the_bulk's_per_fOhm_m2": 0.614, "over_the_bulk's": 0.031, "quanta_with_the_chemical_potential_shifted_by_eV": {"-0.2": 3.4, "-0.1": 1.46, "+0.1": 0.52, "+0.2": 2.31}, "conductivity_over_the_bulk's_if_all_states_had_one_lifetime": 0.0096}}, "gap_eV": 0.21, "density_of_states_at_the_chemical_potential_per_eV_and_atom_of_the_conductor": 0.0397, "the_bulk's_density_of_states": 0.274, "work_function_eV": 4.14, "excess_energy_eV_per_atom": 0.716, "excess_energy_per_nominal_surface_J_m2": 1.16}}, "agreement_on_the_conductance_per_area": {"[0001]": {"range_across_methods_as_percent_of_their_mean": 101, "it_is": "below the bulk's in every method"}}, "inside_the_wire": {"about": "In r²SCAN.", "a_bond_joins_atoms_of_the_ideal_cut_within_A": 3.0, "percent_of_the_bulk's_bonds_lost": 43, "mean_change_in_a_bond's_length_percent": -1.0, "widest_distance_across_between_nuclei_A": 4.8, "percent_of_atoms_that_lost_a_bond": 100}, "structure_in_r²SCAN": {"repeat_A": [[4.9895, 0.0, 0.0]], "currents'_directions": {"[0001]": [1.0, 0.0, 0.0]}, "atoms_A": [["Al", 3.311, 4.479, 7.066], ["Cu", 0.818, 4.693, 7.285], ["Al", 1.615, 2.426, 6.22], ["Cu", 4.036, 2.268, 5.901], ["Al", -0.007, 4.167, 4.842], ["Al", -0.38, 2.171, 8.206], ["Al", 1.869, 6.022, 5.435], ["Cu", 4.323, 6.232, 5.693], ["Al", 1.964, 3.426, 9.088], ["Cu", 4.398, 4.162, 9.32]]}, "notes_on_the_results": {"doubts": ["An atom moved by 0.9 Å from the ideal cut, so this has partly rebuilt itself, and may no longer have the named faces or the crystal's packing.", "In r²SCAN, PBEsol and RPBE it has a gap, so only thermal carriers conduct, and their number is very unsure, as these functionals usually underestimate gaps. The work function is then counted from within that gap."]}, "run_times": ["r²SCAN relaxation of a bulk crystal, in VASP, 2 runs (5 atoms): 97 to 263 s each on 16 vCPUs (AMD EPYC).", "r²SCAN bands of a bulk crystal, in VASP (5 atoms): 396 s on 32 vCPUs (AMD EPYC).", "PBEsol relaxation of a bulk crystal, in VASP, 2 runs (5 atoms): 46 to 96 s each on 16 vCPUs (AMD EPYC).", "PBEsol bands of a bulk crystal, in VASP (5 atoms): 164 s on 32 vCPUs (AMD EPYC).", "RPBE relaxation of a bulk crystal, in VASP, 2 runs (5 atoms): 24 to 106 s each on 16 vCPUs (Intel Xeon).", "RPBE bands of a bulk crystal, in VASP (5 atoms): 156 s on 32 vCPUs (AMD EPYC).", "PBEsol relaxation of a wire, in VASP, which ended unfinished (10 atoms): 321 s on 16 vCPUs (Intel Xeon).", "PBEsol relaxation of a wire, in VASP, 2 runs (10 atoms): 53 to 271 s each on 16 vCPUs (AMD EPYC).", "r²SCAN relaxation of a wire, in VASP (10 atoms): 704 s on 16 vCPUs (Intel Xeon).", "r²SCAN single point of a wire, in VASP, 4 runs (10 atoms): 154 to 470 s each on 16 vCPUs (AMD EPYC).", "r²SCAN bands of a wire, in VASP (10 atoms): 485 s on 16 vCPUs (AMD EPYC).", "r²SCAN single point of a bulk crystal, in VASP (5 atoms): 93 s on 16 vCPUs (AMD EPYC).", "PBEsol bands of a wire, in VASP (10 atoms): 362 s on 16 vCPUs (AMD EPYC).", "PBEsol single point of a bulk crystal, in VASP (5 atoms): 25 s on 16 vCPUs (AMD EPYC).", "RPBE bands of a wire, in VASP (10 atoms): 290 s on 16 vCPUs (AMD EPYC).", "RPBE single point of a bulk crystal, in VASP (5 atoms): 41 s on 16 vCPUs (Intel Xeon)."]}